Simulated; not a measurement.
{"formula": "LaInS3", "space_group": "Pnma", "property": "point defect", "of": {"defect": "F on S's site", "site": ["S", "4c", 0.3491, 0.25, 0.5118]}, "method": {"name": "r²SCAN supercell at one k-point, searched from several starting structures in PBEsol, corrected for its size, and set against HSE06's band edges", "program": "VASP 6.6.1, with our DFT code for the band edges and the permittivity, and pydefect 0.10.1 for the correction"}, "notes": ["Only the nearest neighbours are listed, so longer bonds may be left out.", "The remaining notes are on the crystal's structure and ground state.", "The gap in r²SCAN is typically 20 to 30% too narrow, by our tests."], "caution": "Some of these results are doubtful; see the notes after them.", "structure": {"cell": {"a": 8.061, "b": 4.034, "c": 13.656}, "sites": [["La", "4c", 0.0942, 0.25, 0.1692], ["In", "4c", 0.3387, 0.25, 0.9414], ["S", "4c", 0.1824, 0.25, 0.783], ["S", "4c", 0.3491, 0.25, 0.5118], ["S", "4c", 0.4756, 0.25, 0.1151]], "relaxed_in": "r²SCAN", "starting_structure": "a calculated one from the Open Quantum Materials Database"}, "values": {"host_band_gap_eV": 1.79, "stable_charges": [1, 0], "transition_levels": [{"charges": "+1/0", "above_valence_band_eV": 1.78, "below_conduction_band_eV": 0.01, "kind": "shallow donor"}], "formation_energy_with_fermi_level_at_valence_band_top_eV": {"+1": -0.84, "0": 0.94, "-1": 2.94}, "formation_energy_with_fermi_level_in_mid_gap_eV": 0.06, "growth_for_these_energies": {"favours_the_defect": "most", "chemical_potentials_from_elements_at_0_K_eV": {"F": -4.57, "S": -1.06}, "in_equilibrium_with": ["the phases into which the crystal would decompose, in its place", "solid La₃In₅S₁₂ from Alexandria", "solid La₃InS₆ from the Materials Project", "solid InS from the Materials Project", "solid LaSF from the Materials Project"]}}, "ground_state": {"method": "r²SCAN", "program": "our DFT code", "energy_above_hull_meV_per_atom": 20, "magnetic_order": "none"}, "notes_on_the_results": {"notes": ["Charges from +1 to −1 were calculated, in a supercell of 80 atoms whose images lie 11.4 Å apart. There, at one mean-value k-point, away from Γ, VASP relaxed 13 defect structures with PBEsol, and then, with r²SCAN, the best at each charge that the defect held. A relaxation stops, often at its first step in the second functional, once it is predicted to gain under 4 meV more in the first or 8 meV in the second, and that gain is counted. One that runs out of steps may have up to 50 meV left. The size correction (after Kumagai and Oba) uses a static permittivity of 24 to 25 by axis. Of three sites it is on the one that is lowest at a charge of +1, by 0.69 and 0.78 eV in PBEsol. Its other charges were started only there, and on another site its levels may differ.", "Aligned by the mean electrostatic potential, HSE06's valence-band top lies 0.33 eV below r²SCAN's, and its conduction-band bottom 0.12 eV above r²SCAN's, whose gap is 1.34 eV with the supercell's settings. Unless it is said below, a deep level stays put while those edges move, so its depth changes by that edge's shift.", "The level (+1/0) is shallow: no deeper state of its electron was found by a search that began in PBEsol, and a hydrogen-like model with a calculated band mass of 0.57 free-electron masses binds it by roughly 0.013 eV. No negative state was found to be stable in the gap (though the crossing (+1/−1) lies only 0.10 eV inside the conduction band).", "At a charge of +1, it has 2 La at 2.33 Å and 2 S at 3.26 Å, where S had 2 In at 2.70 Å, 3 La at 2.98 to 3.17 Å and 2 S at 3.18 Å (of which 1 La is now 4.20 Å away and 2 In are now 3.48 Å away), and lies 1.0 Å off the site.", "At a charge of −1 it or the atoms near it can rearrange, but the best such structure that was found misses being stable by 0.21 eV where it comes nearest: it has 2 La at 2.26 to 2.33 Å and 2 S at 3.19 to 3.36 Å, where S had 2 In at 2.70 Å, 3 La at 2.98 to 3.17 Å and 2 S at 3.18 Å (of which 1 La is now 4.20 Å away and 2 In are now 3.15 to 3.44 Å away), and lies 1.1 Å off the site.", "These energies put the crystal 20 meV per atom above its competing phases of other formulas, which is within the functional's error, so it is taken as level with them, which narrows the chemical potentials' range or fixes them.", "Much of the conduction-band bottom lies on La, whose 4f levels r²SCAN misplaces, so the defect's levels are less sure than usual.", "F₂ is taken as no richer than at 1000 K and 1 bar, and all else is at 0 K. With the Fermi level less than 0.84 eV above the valence-band top its energy is below zero, so it would form until it had pushed the Fermi level back."], "on_the_method": {"known_error": "Twenty donors' levels were 0.15 eV from measured ones on average, but the seven deeper than 0.1 eV were 0.4 off and the worst 1.4; formation energies were 0.5 eV off for Schottky and Frenkel pairs, nearly all in halides, and a like calculation of neutral oxygen vacancies was 0.8 eV off."}}, "run_times": {"this_property": ["Our DFT code, r²SCAN single point (20 atoms, 24 k-points): 8 s on 4 vCPUs (AMD EPYC 9R45).", "Our DFT code, HSE06 single point with band energies (20 atoms, 32 k-points, bands at 2 k-points): 3.7 min on 32 vCPUs (Intel Xeon).", "Our DFT code, r²SCAN single point with band energies (20 atoms, 48 k-points, bands at 4 k-points): 32 s on 4 vCPUs (Intel Xeon Platinum 8488C).", "Our DFT code, r²SCAN DFPT Γ-point phonons, permittivity and Born charges with their ground state (20 atoms, 36 k-points, further k-points of its own for the field's response): 98 s on 16 vCPUs (AMD EPYC).", "pydefect, finite-size charge corrections, 16 runs: 2 to 6 s each on 4 vCPUs, summing to 45 s.", "Its runs, timed or not, include those on the perfect crystal, and any on an element, but not those behind its hull of competing phases."]}}